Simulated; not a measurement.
{"formula": "Na3La2TiS6", "space_group": "C2/m", "property": "band gap", "method": {"name": "HSE06, without phonons or spin–orbit coupling", "program": "dft", "known_error": "In our tests on 44 magnetic insulators of 3d metals, HSE06 missed the measured gap, mostly an edge of absorption, by 0.7 eV on average, and was usually too wide."}, "notes": ["Whether the gap is direct is judged in the zone of the magnetic cell, which is twice as large as the crystal's primitive cell and folds its bands.", "HSE06 can hold up moments and open a false gap in a compound that is really a metal, as many with one d electron or a mixed valence are.", "The remaining notes are on the crystal's structure and ground state.", "r²SCAN can choose the wrong magnetic order, or give one to a crystal that really has none."], "values": {"band_gap_eV": 2.26, "gap_type": "indirect, but nearly direct", "least_direct_gap_eV": 2.28, "sizes_of_the_largest_moments_within_atomic_spheres_μB": {"Ti": 0.83}}, "structure": {"cell": {"a": 7.02, "b": 12.072, "c": 7.009, "beta": 109.18}, "sites": [["Na", "2a", 0, 0, 0], ["Na", "4g", 0, 0.3351, 0], ["La", "4h", 0, 0.1695, 0.5], ["Ti", "2d", 0, 0.5, 0.5], ["S", "4i", 0.2771, 0, 0.7177], ["S", "8j", 0.2321, 0.3478, 0.7321]], "relaxed_in": "r²SCAN", "starting_structure": "a calculated one from the Alexandria database"}, "ground_state": {"method": "r²SCAN", "program": "dft", "energy_above_hull_meV_per_atom": 56, "band_gap_eV": 0.72, "magnetic_order": "antiferromagnetic"}, "run_times": {"this_property": ["HSE06 single point with band energies (24 atoms, 12 k-points, bands at 4 k-points, spin-polarised): 98 s on 16 vCPUs (Intel Xeon)."]}}